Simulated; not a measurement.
{"material": "P4/mbm Nb₃Si₂(100) on Fm-3m Co(100)", "family": "joints between two conductors", "design": {"substrate": "Co Fm-3m", "film": "Nb3Si2", "fit": 1}, "method": "One abrupt interface between two stoichiometric slabs in vacuum, at 0 K, with the film strained to the substrate. Indices are on the axes of each space group's standard setting. Each crystal was relaxed beforehand in r²SCAN+rVV10 in VASP. The learned potential PET-MAD ranked its faces and endings, and with D3 chose the arrangement, and but for magnetic metals and some other magnets set the film's thinning and inner displacements and each slab's far face, which DFT holds as they are. r²SCAN+rVV10 in our DFT code (PAW, 480 eV, dipole correction) relaxed up to 6 Å on each side of the interface, and the same atoms of each slab alone, for up to three pairs of endings. The values are those of the pair with the highest work of separation less the cost of its two cuts, which is the potential's less what the bare slabs gain in DFT.", "check_against_measurements": {"summary": "The works were compared with published values for 30 pairs. The 6 pairs of solid elements, whose values rest on estimated surface energies, were 0.27 J/m² off (root mean square), but the 24 of a metal on a carbide, nitride or boride, mostly measured as liquid drops and then raised by 28% (the median by which the solid metals' calculated surface energies exceed their liquids' measured surface tensions), were 1.3 J/m² too high on average, and their differences hardly beat predicting none (1.15 against 1.26 J/m²). The work functions of 41 faces, nearly all of elements, were 0.31 eV off, and 0.11 eV too low on average. Works between other compounds, and the distance, are unchecked. About a fifth of the library was added after this comparison: most of its magnets, ordered alloys and semimetals, every crystal of over 24 atoms, and those with Pr, Nd or a noble gas.", "properties": {"work of separation": {"bar": "missed, with an error in a change of 1.18 J/m², against a bar of 0.45 and 1.44 for predicting no change", "least_change_taken_as_resolved": "1.45 J/m²"}, "contact potential": {"bar": "missed, with an error in a change of 0.41 eV, against a bar of 0.30 and 0.82 for predicting no change", "least_change_taken_as_resolved": "0.45 eV"}}}, "warnings": ["Nothing tests how far the two crystals would react in time, or whether this interface could be grown. Other faces, endings or oxygen contents can give very different values."], "substrate": {"formula": "Co", "space_group": "Fm-3m", "lattice_lengths_A": [3.502, 3.502, 3.502], "face": "(100)", "cells_in_the_ending": 1, "outer_planes_before_relaxing": "Co, Co at 1.8 Å", "bare_work_function_eV": 4.45}, "film": {"formula": "Nb3Si2", "space_group": "P4/mbm", "lattice_lengths_A": [6.72, 6.72, 3.497], "face": "(100)", "cells_in_the_ending": 1, "outer_planes_before_relaxing": "Nb, NbSi at 1.0 Å, NbSi at 2.4 Å", "on_the_relaxed_bare_face": "each element's outermost atom lies at a depth of 0.0 Å for Nb and 0.5 Å for Si", "note": "The lattice lengths are the unstrained crystal's, and the bare levels the strained film's.", "bare_work_function_eV": 3.47}, "fit": "1 cell of Nb₃Si₂(100) on 4 of Co(100), with [001] along [001], in 24.5 Å² and 48 atoms; the film is strained by +4.2% and +0.1% in the plane and −1.3% along its normal", "values": {"work_of_separation_J_per_m2": 4.1, "shortest_distance_across_A": 2.32, "contact_potential_eV": -0.98}, "standard_errors": {"work_of_separation_J_per_m2": 0.06, "contact_potential_eV": 0.46, "shortest_distance_across_A": 0.01}, "definitions": {"work_of_separation_J_per_m2": "The energy to part the interface into two relaxed slabs, with the film still strained.", "shortest_distance_across_A": "The shortest distance between an atom of the substrate and one of the film.", "contact_potential_eV": "The film's work function less the substrate's, on the bare faces that join.", "standard_errors": "Rough allowances for tied endings, a field in a slab, charge in r²SCAN's bands or a semimetal's gap on the k-mesh. They aren't statistical, and leave out the method's own error."}, "search": ["the learned potential PET-MAD, with D3's dispersion, relaxed 30 placings of 3 pairs of endings, and has a work of separation of 5.13 J/m² for this one", "Nb₃Si₂ ends, before relaxing and in one cell of its face, in Nb, NbSi at 1.0 Å, NbSi at 2.4 Å", "the potential has no spin, and was given Ni in place of Co", "in the search, ferromagnetic Co kept its bulk's structure throughout"], "other_endings": ["in the same DFT with Nb₃Si₂ ending in NbSi, Nb at 1.2 Å, NbSi at 2.2 Å, which ranks 0.11 J/m² behind: contact potential −0.06 eV and work of separation 4.23 J/m², with a bare work function of 4.39 eV for Nb₃Si₂ and Si–Co nearest across (its joined cell's furthest atom, of Nb, moved 0.39 Å)", "in the same DFT with Nb₃Si₂ ending in NbSi, NbSi at 1.5 Å, Nb at 2.5 Å, which ranks 0.12 J/m² behind: contact potential −0.02 eV and work of separation 3.99 J/m², with a bare work function of 4.43 eV for Nb₃Si₂ and Si–Co nearest across (its joined cell's furthest atom, of Nb, moved 0.33 Å)", "another pair of endings ties with the first, in this ranking or in the potential's alone, so its values could have come first"], "bonding": "shortest distance across 2.32 Å (Nb–Co, the film's atom first); contacts within 1.17 times their covalent radii and 0.7 Å of both atoms' shortest: Nb–Co 28.5 per nm² at 2.32–2.98 Å, Si–Co 16.3 per nm² at 2.48–2.64 Å", "structure": {"cell_A": [[2.476, 2.476, 0.0], [-4.953, 4.953, 0.0], [0.0, 0.0, 38.4]], "symbols": "Co Co Co Co Co Co Co Co Co Co Co Co Co Co Co Co Co Co Co Co Co Co Co Co Co Co Co Co Si Nb Nb Si Nb Si Nb Nb Si Nb Si Nb Nb Si Nb Si Nb Nb Si Nb", "substrate_atoms": 28, "positions_from_the_learned_potential_A": [[-2.48, 2.48, 7.07], [-1.24, 3.71, 8.82], [-2.48, 2.48, 10.57], [-1.24, 3.71, 12.32], [-2.48, 2.48, 14.07], [-1.24, 3.71, 15.82], [-2.48, 2.48, 17.57], [-2.48, 4.95, 7.07], [-1.24, 6.19, 8.82], [-2.48, 4.95, 10.57], [-1.24, 6.19, 12.32], [-2.48, 4.95, 14.07], [-1.24, 6.19, 15.82], [-2.48, 4.95, 17.57], [0.0, 0.0, 7.07], [1.24, 1.24, 8.82], [0.0, 0.0, 10.57], [1.24, 1.24, 12.32], [0.0, 0.0, 14.07], [1.24, 1.24, 15.82], [0.0, 0.0, 17.57], [0.0, 2.48, 7.07], [1.24, 3.71, 8.82], [0.0, 2.48, 10.57], [1.24, 3.71, 12.32], [0.0, 2.48, 14.07], [1.24, 3.71, 15.82], [0.0, 2.48, 17.57], [-4.49, 4.5, 31.33], [-1.95, 4.43, 30.77], [0.72, 1.77, 29.96], [-2.0, 2.01, 29.76], [-3.86, 3.87, 28.82], [-0.77, 0.77, 28.03], [-0.96, 3.45, 27.64], [-3.47, 5.95, 26.67], [-3.23, 3.25, 26.37], [-1.38, 1.39, 25.53], [-2.01, 6.95, 24.69], [-1.79, 4.27, 24.36], [0.69, 1.79, 23.42], [0.45, 4.5, 23.07], [-1.38, 6.33, 22.15], [1.74, 3.21, 21.49], [-1.04, 3.52, 21.13], [-3.49, 5.96, 20.02], [-0.88, 5.83, 19.44], [1.08, 3.87, 19.19]], "relaxed_positions_A": [[-2.48, 2.48, 7.07], [-1.24, 3.71, 8.82], [-2.48, 2.48, 10.57], [-1.24, 3.71, 12.32], [-2.46, 2.46, 14.06], [-1.22, 3.69, 15.79], [-2.52, 2.51, 17.33], [-2.48, 4.95, 7.07], [-1.24, 6.19, 8.82], [-2.48, 4.95, 10.57], [-1.24, 6.19, 12.32], [-2.47, 4.94, 14.06], [-1.26, 6.21, 15.76], [-2.39, 4.87, 17.7], [0.0, 0.0, 7.07], [1.24, 1.24, 8.82], [0.0, 0.0, 10.57], [1.24, 1.24, 12.32], [0.01, -0.01, 14.07], [1.31, 1.17, 15.88], [0.12, -0.12, 17.71], [0.0, 2.48, 7.07], [1.24, 3.71, 8.82], [0.0, 2.48, 10.57], [1.24, 3.71, 12.32], [0.03, 2.45, 14.08], [1.3, 3.65, 15.84], [0.09, 2.39, 17.48], [-4.57, 4.57, 31.36], [-2.03, 4.51, 30.79], [0.64, 1.84, 29.98], [-2.08, 2.08, 29.78], [-3.94, 3.95, 28.84], [-0.84, 0.85, 28.06], [-1.04, 3.53, 27.66], [-3.55, 6.03, 26.7], [-3.31, 3.32, 26.4], [-1.46, 1.46, 25.56], [-2.08, 7.03, 24.71], [-1.86, 4.34, 24.39], [0.59, 1.89, 23.46], [0.37, 4.58, 23.08], [-1.46, 6.41, 22.16], [1.66, 3.29, 21.5], [-1.08, 3.56, 21.12], [-3.56, 6.04, 20.12], [-0.95, 5.9, 19.44], [0.97, 3.98, 19.15]], "largest_force_eV_per_A": 0.053}, "run_times": ["structure search with the learned potential PET-MAD and D3 (48 atoms): 104 s on 16 vCPUs (AMD EPYC).", "r²SCAN+rVV10 relaxation of a slab in our DFT code (48 atoms): 674 s on 16 vCPUs (AMD EPYC).", "r²SCAN+rVV10 single point of a slab in our DFT code, 7 runs (20 to 48 atoms): 14 to 705 s each on 16 vCPUs (AMD EPYC).", "r²SCAN+rVV10 relaxation of a slab in our DFT code, 6 runs (20 to 48 atoms): 35 to 304 s each on 16 vCPUs (AMD EPYC, Intel Xeon)."]}